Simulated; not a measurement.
{"formula": "CsCdCrCl6", "space_group": "P312", "property": "band gap", "method": {"name": "HSE06, without phonons or spin–orbit coupling", "program": "dft", "known_error": "In our tests on 44 magnetic insulators of 3d metals, HSE06 missed the measured gap, mostly an edge of absorption, by 0.7 eV on average, and was usually too wide."}, "notes": ["Whether the gap is direct is judged in the zone of the magnetic cell, which is twice as large as the crystal's primitive cell and folds its bands.", "Excitations within a partly filled d shell can absorb light far below this gap.", "The remaining notes are on the crystal's structure and ground state.", "r²SCAN+U+rVV10 can choose the wrong magnetic order, or give one to a crystal that really has none."], "structure": {"cell": {"a": 6.476, "c": 7.707}, "sites": [["Cs", "1a", 0, 0, 0], ["Cd", "1d", "1/3", "2/3", 0.5], ["Cr", "1f", "2/3", "1/3", 0.5], ["Cl", "6l", 0.3796, 0.0301, 0.3197]], "relaxed_in": "r²SCAN+U+rVV10 (U = 1 eV on Cr)", "starting_structure": "a calculated one from the Alexandria database"}, "values": {"band_gap_eV": 4.2, "gap_type": "indirect", "least_direct_gap_eV": 4.23, "sizes_of_the_largest_moments_within_atomic_spheres_μB": {"Cr": 2.77}}, "ground_state": {"method": "r²SCAN+U+rVV10", "program": "dft", "energy_above_hull_meV_per_atom": 47, "band_gap_eV": 3.07, "magnetic_order": "antiferromagnetic"}, "run_times": {"this_property": ["HSE06 single point with band energies (18 atoms, 12 k-points, bands at 4 k-points, spin-polarised): 2.2 min on 16 vCPUs (Intel Xeon)."]}}